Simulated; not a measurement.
{"material": "amorphous SiO₂/largely crystalline HfO₂ with an oxide layer of 50% Cs and 50% Nb", "family": "dipole layers between amorphous silica and largely crystalline hafnia", "design": {"dopant": "Cs", "codopant": "Nb", "share": 50}, "added_cations_1e14_per_cm2": {"Cs": 3.63, "Nb": 3.63}, "method": "Learned potentials made this structure. NEP89 quenched the two films, and PET-MAD relaxed them, and then, with every mass set to 25 u, melted the middle of the stack at 5000 K, held it at 3200 K for 4.5 ps, cooled it to 1400 K in 9 ps and then to 100 K, and relaxed it. r²SCAN at 500 eV (PAW, Γ point, dipole correction) then relaxed it for up to 12 steps, towards 0.12 eV/Å. Atoms tagged 0 stayed where the potentials put them, and those tagged 2 moved as one body. The undoped stacks' and crystalline oxides' values were calculated beforehand in the DFT code, with the same PAW files. A threshold shift is the vacuum step of a blank, which is the same stack with a layer of HfO₂, less this stack's.", "check_against_measurements": "This method missed its check: for six elements, differences between mean shifts were 0.32 V off, where 0.25 was allowed and predicting no change gives 0.44. That supports a large change's direction, and not its size. The other quantities are unchecked. No measured shift was compared for Cs. No measured shift was compared for Nb.", "limits": "There is no silicon channel, gate metal or fixed charge, and the layer was put at the interface by hand. The potentials have no explicit long-range electrostatics. PET-MAD's energies favour large dipoles more than r²SCAN's do, so it probably exaggerates differences between layers. The slab's free faces can set its gap. The melt's height is fixed by an assumed volume for each oxide, which the added thickness mostly repeats.", "note": "This is one small glass. Its step scatters from glass to glass by 0.6 to 1.2 V, depending on the layer, so only the mean of many is a prediction. A state's shares are as the DFT code divides it among the atoms, and another division would give other shares.", "zero_of_the_shifts": "The blank only adds HfO₂ to HfO₂, which should shift nothing, yet its vacuum step lies 0.26 ± 0.05 V from that of the stack with no layer, for an unknown cause. So the zero of these shifts is unsure by about that much, and those from the blank were mostly more negative than the measured ones.", "threshold_shift_of_all_cells_V": {"mean": -1.12, "standard_error": 0.103, "cells": 126, "mean_from_the_stack_with_no_layer": -0.86}, "r2SCAN": {"vacuum_step_hafnia_less_silica_eV": -1.3, "slab_gap_eV": 3.418, "highest_filled_state_shares": {"Si": 0.0, "O": 0.95, "Hf": 0.05, "Cs": 0.0, "Nb": 0.0}, "lowest_empty_state_shares": {"Si": 0.01, "O": 0.32, "Hf": 0.03, "Cs": 0.0, "Nb": 0.64}, "threshold_shift_V": -0.227, "largest_force_left_eV_per_angstrom": 0.098, "dopants": {"Cs": {"effective_coordination_number": 6.81, "oxygen_bond_angstrom": 3.26, "share_of_its_oxygens_on_Si": 0.5, "share_of_its_oxygens_on_Hf": 0.39}, "Nb": {"effective_coordination_number": 4.64, "oxygen_bond_angstrom": 1.908, "share_of_its_oxygens_on_Si": 0.06, "share_of_its_oxygens_on_Hf": 0.62}}, "Si_O_Si_bridges": 48, "oxygens_on_one_Si": 1, "O_O_bonds": 0}, "structure_from_the_learned_potentials": {"cell_angstrom": [10.5, 10.5, 30.0], "elements": "Si Si O O Si O Si O Si Si O O O O O O Si O O Si O O Si O O O O O Si O O O O Si O O Si Si O O Si O Si Si O O Si Si O O O O O O Si O O O O O O O Si O O Si O Si Si O O Si O O O Hf Hf O Hf Hf O Hf Hf O O O O O O Hf O O O O O O O O O Hf Hf O O O Hf Hf O O O Hf O O O O Hf O Hf O O Hf Hf O Hf Hf Hf Hf O O O O O Hf O Hf O O O O O Hf O O O Hf O Cs Nb O O O Cs O O Nb Cs O O Cs O O Nb O O Nb", "tags": "10101111000111100010000110110000000110011110001110101001110001100001000111221222111212212211122122212112111212222121112212112121112222112121112211111111111111111111", "positions_angstrom": [[1.15, 4.61, 12.985], [3.743, 7.962, 6.071], [9.725, 8.246, 12.714], [6.683, 7.696, 7.966], [9.476, 6.831, 11.841], [1.349, 7.794, 9.499], [6.278, 9.76, 11.974], [2.715, 5.617, 9.133], [7.82, 4.75, 7.124], [2.595, 2.684, 7.4], [5.491, 1.182, 6.237], [2.663, 4.854, 12.313], [5.294, 5.54, 12.488], [5.116, 0.252, 12.658], [5.984, 9.89, 10.368], [7.615, 5.301, 8.642], [2.109, 6.927, 8.38], [10.08, 1.79, 8.237], [6.142, 6.752, 10.369], [6.416, 6.373, 8.85], [4.412, 10.348, 8.199], [3.906, 3.559, 7.72], [4.159, 0.345, 6.663], [7.828, 10.162, 12.237], [5.997, 8.199, 12.449], [9.396, 4.462, 6.96], [4.457, 2.901, 12.556], [4.244, 1.277, 10.437], [6.806, 7.455, 6.354], [1.114, 6.364, 7.248], [6.284, 1.548, 8.734], [2.072, 2.208, 8.836], [2.573, 7.153, 5.219], [4.028, 4.717, 8.84], [5.128, 5.672, 8.188], [0.525, 1.627, 10.67], [10.378, 8.626, 9.382], [6.64, 1.864, 7.168], [7.368, 5.939, 6.098], [1.209, 4.905, 14.551], [0.924, 1.527, 12.191], [0.072, 5.669, 12.314], [9.401, 9.741, 12.085], [9.496, 8.738, 6.426], [3.752, 9.564, 5.771], [1.523, 3.654, 6.727], [4.087, 1.39, 12.033], [0.795, 1.183, 9.13], [4.443, 4.228, 10.342], [0.493, 5.216, 5.031], [7.941, 6.306, 12.28], [6.892, 3.44, 6.891], [0.737, 3.015, 12.836], [9.544, 8.254, 7.987], [1.056, 6.641, 5.656], [9.603, 7.232, 10.312], [9.706, 9.664, 10.518], [0.891, 10.098, 8.894], [3.296, 7.754, 7.635], [2.926, 1.389, 6.51], [8.011, 1.134, 6.771], [10.429, 0.351, 12.815], [4.2, 4.406, 11.931], [10.473, 7.84, 5.474], [5.292, 7.533, 5.738], [9.605, 1.288, 6.743], [10.063, 10.273, 6.361], [5.254, 0.498, 9.413], [0.107, 3.94, 6.023], [7.954, 8.522, 5.884], [10.096, 2.412, 5.634], [6.389, 6.674, 11.942], [3.368, 2.748, 20.902], [10.498, 3.742, 19.224], [1.93, 4.114, 23.152], [8.649, 0.613, 24.534], [5.0, 4.154, 20.848], [4.648, 7.619, 22.959], [3.402, 0.615, 24.544], [6.063, 2.365, 23.433], [6.023, 7.609, 19.358], [6.995, 9.511, 19.548], [7.415, 6.09, 18.905], [9.9, 4.117, 22.948], [0.709, 5.374, 21.257], [9.899, 0.616, 22.952], [4.698, 2.368, 24.91], [5.496, 9.362, 21.215], [4.648, 0.619, 22.956], [0.816, 5.865, 23.434], [0.625, 2.471, 21.352], [5.161, 3.234, 18.995], [5.907, 2.338, 21.356], [9.897, 7.616, 22.949], [1.929, 7.617, 23.154], [8.088, 2.84, 17.771], [9.947, 2.368, 24.908], [7.507, 9.366, 24.958], [7.506, 5.861, 24.963], [7.102, 2.288, 19.414], [6.063, 9.365, 23.436], [8.542, 8.089, 18.958], [2.622, 4.011, 18.154], [2.256, 2.365, 24.969], [1.631, 9.394, 19.37], [9.767, 0.754, 20.806], [3.466, 5.401, 20.441], [2.257, 9.366, 24.968], [0.583, 9.474, 21.229], [3.401, 7.615, 24.545], [7.178, 0.615, 23.142], [4.648, 4.123, 22.958], [1.928, 0.615, 23.155], [1.038, 8.968, 17.489], [0.816, 2.365, 23.437], [3.134, 8.111, 19.68], [9.564, 7.878, 20.867], [7.292, 4.308, 19.908], [9.948, 9.361, 24.908], [8.652, 7.612, 24.535], [9.412, 4.23, 20.885], [7.505, 2.363, 24.957], [4.391, 0.897, 20.814], [4.576, 7.464, 20.792], [0.815, 9.364, 23.437], [9.906, 2.116, 17.862], [7.179, 4.115, 23.143], [0.99, 6.264, 17.022], [5.835, 5.921, 21.388], [5.066, 2.794, 16.236], [7.175, 7.613, 23.15], [3.401, 4.115, 24.544], [9.947, 5.862, 24.905], [8.651, 4.112, 24.533], [0.428, 7.564, 19.464], [0.399, 0.768, 19.108], [4.698, 5.866, 24.92], [8.539, 2.375, 20.953], [2.255, 5.866, 24.964], [1.882, 3.987, 20.246], [9.202, 8.333, 16.177], [8.632, 6.134, 20.732], [4.7, 9.368, 24.914], [6.061, 5.863, 23.441], [5.798, 0.671, 19.392], [7.584, 3.005, 14.745], [10.126, 7.516, 17.656], [8.96, 5.956, 17.68], [5.948, 5.427, 17.563], [8.384, 0.635, 19.17], [2.612, 8.12, 12.151], [0.644, 3.052, 16.544], [9.43, 0.818, 16.371], [4.619, 4.076, 17.345], [4.302, 7.924, 16.887], [7.227, 10.208, 14.773], [3.027, 0.263, 19.621], [2.183, 0.657, 15.785], [2.514, 1.062, 12.462], [8.421, 9.52, 21.106], [1.662, 4.662, 16.466], [3.457, 5.052, 16.011], [6.81, 9.577, 17.486], [8.142, 9.929, 16.236]]}, "structure_after_r2SCAN": {"cell_angstrom": [10.5, 10.5, 30.0], "elements": "Si Si O O Si O Si O Si Si O O O O O O Si O O Si O O Si O O O O O Si O O O O Si O O Si Si O O Si O Si Si O O Si Si O O O O O O Si O O O O O O O Si O O Si O Si Si O O Si O O O Hf Hf O Hf Hf O Hf Hf O O O O O O Hf O O O O O O O O O Hf Hf O O O Hf Hf O O O Hf O O O O Hf O Hf O O Hf Hf O Hf Hf Hf Hf O O O O O Hf O Hf O O O O O Hf O O O Hf O Cs Nb O O O Cs O O Nb Cs O O Cs O O Nb O O Nb", "tags": "10101111000111100010000110110000000110011110001110101001110001100001000111221222111212212211122122212112111212222121112212112121112222112121112211111111111111111111", "positions_angstrom": [[1.178, 4.643, 12.965], [3.743, 7.962, 6.071], [9.749, 8.236, 12.701], [6.683, 7.696, 7.966], [9.473, 6.828, 11.832], [1.349, 7.803, 9.491], [6.248, 9.736, 11.973], [2.718, 5.618, 9.129], [7.82, 4.75, 7.124], [2.595, 2.684, 7.4], [5.491, 1.182, 6.237], [2.666, 4.85, 12.243], [5.298, 5.516, 12.477], [5.08, 0.218, 12.654], [5.995, 9.895, 10.365], [7.615, 5.301, 8.642], [2.109, 6.927, 8.38], [10.08, 1.79, 8.237], [6.141, 6.762, 10.365], [6.416, 6.373, 8.85], [4.412, 10.348, 8.199], [3.906, 3.559, 7.72], [4.159, 0.345, 6.663], [7.797, 10.076, 12.293], [5.938, 8.182, 12.465], [9.396, 4.462, 6.96], [4.442, 2.889, 12.549], [4.239, 1.272, 10.436], [6.806, 7.455, 6.354], [1.114, 6.364, 7.248], [6.284, 1.548, 8.734], [2.072, 2.208, 8.836], [2.573, 7.153, 5.219], [4.028, 4.717, 8.84], [5.128, 5.672, 8.188], [0.528, 1.671, 10.687], [10.369, 8.628, 9.393], [6.64, 1.864, 7.168], [7.368, 5.939, 6.098], [1.33, 5.101, 14.488], [0.912, 1.544, 12.217], [0.051, 5.648, 12.295], [9.384, 9.732, 12.09], [9.496, 8.738, 6.426], [3.752, 9.564, 5.771], [1.523, 3.654, 6.727], [4.069, 1.374, 12.034], [0.79, 1.2, 9.155], [4.465, 4.212, 10.325], [0.493, 5.216, 5.031], [7.929, 6.328, 12.269], [6.892, 3.44, 6.891], [0.766, 3.041, 12.882], [9.544, 8.254, 7.987], [1.056, 6.641, 5.656], [9.61, 7.231, 10.304], [9.651, 9.663, 10.513], [0.874, 10.112, 8.931], [3.296, 7.754, 7.635], [2.926, 1.389, 6.51], [8.011, 1.134, 6.771], [10.398, 0.363, 12.793], [4.205, 4.389, 11.909], [10.473, 7.84, 5.474], [5.292, 7.533, 5.738], [9.605, 1.288, 6.743], [10.063, 10.273, 6.361], [5.254, 0.499, 9.417], [0.107, 3.94, 6.023], [7.954, 8.522, 5.884], [10.096, 2.412, 5.634], [6.368, 6.673, 11.94], [3.358, 3.405, 20.895], [10.506, 4.401, 19.248], [1.919, 4.793, 23.167], [8.638, 1.292, 24.549], [4.985, 4.831, 20.862], [4.637, 8.298, 22.974], [3.392, 1.294, 24.559], [6.052, 3.044, 23.449], [6.036, 8.311, 19.369], [7.014, 10.2, 19.539], [7.439, 6.784, 18.94], [9.889, 4.796, 22.963], [0.71, 6.038, 21.27], [9.888, 1.295, 22.967], [4.688, 3.048, 24.925], [5.49, 10.056, 21.223], [4.637, 1.298, 22.971], [0.805, 6.544, 23.449], [0.614, 3.142, 21.371], [5.17, 3.934, 18.991], [5.893, 3.017, 21.358], [9.886, 8.296, 22.964], [1.918, 8.296, 23.169], [8.107, 3.518, 17.776], [9.936, 3.047, 24.923], [7.496, 10.045, 24.973], [7.495, 6.54, 24.978], [7.111, 2.984, 19.411], [6.052, 10.044, 23.451], [8.566, 8.792, 18.957], [2.646, 4.673, 18.129], [2.245, 3.045, 24.984], [1.646, 10.058, 19.381], [9.771, 1.431, 20.836], [3.461, 6.058, 20.415], [2.246, 10.045, 24.984], [0.594, 10.134, 21.242], [3.39, 8.294, 24.561], [7.167, 1.294, 23.157], [4.638, 4.802, 22.973], [1.917, 1.294, 23.171], [1.099, 9.604, 17.496], [0.805, 3.044, 23.452], [3.133, 8.774, 19.733], [9.581, 8.561, 20.869], [7.311, 4.994, 19.92], [9.937, 10.041, 24.923], [8.641, 8.291, 24.55], [9.409, 4.9, 20.903], [7.494, 3.042, 24.972], [4.401, 1.564, 20.813], [4.604, 8.162, 20.813], [0.804, 10.044, 23.452], [9.911, 2.742, 17.898], [7.168, 4.794, 23.159], [0.92, 6.897, 16.803], [5.831, 6.597, 21.394], [5.116, 3.54, 16.23], [7.164, 8.292, 23.165], [3.39, 4.794, 24.56], [9.936, 6.542, 24.92], [8.64, 4.792, 24.548], [0.435, 8.21, 19.445], [0.422, 1.406, 19.148], [4.687, 6.545, 24.935], [8.535, 3.044, 20.965], [2.244, 6.545, 24.98], [1.879, 4.657, 20.253], [9.194, 8.991, 16.191], [8.645, 6.821, 20.756], [4.689, 10.047, 24.93], [6.05, 6.542, 23.456], [5.816, 1.364, 19.395], [7.711, 3.655, 14.742], [10.155, 8.173, 17.633], [8.989, 6.615, 17.743], [5.964, 6.157, 17.589], [8.409, 1.329, 19.172], [2.54, 8.11, 12.264], [0.698, 3.65, 16.634], [9.443, 1.479, 16.396], [4.647, 4.808, 17.354], [4.339, 8.588, 16.842], [7.279, 10.969, 14.762], [3.083, 0.917, 19.552], [2.766, 1.525, 16.221], [2.499, 1.059, 12.46], [8.422, 10.197, 21.114], [1.674, 5.266, 16.439], [3.462, 5.772, 16.035], [6.81, 10.28, 17.476], [8.158, 10.613, 16.226]]}, "run_times": ["melt and quench of 2 cells with the learned potential PET-MAD, 64 runs (164 atoms): 2,175 to 7,073 s each on 4 vCPUs (AMD EPYC, Intel Xeon).", "r²SCAN relaxation, 127 runs (164 atoms): 113 to 1,420 s each on 16 vCPUs (AMD EPYC, Intel Xeon).", "HSE06 single point, 4 runs (164 atoms): 481 to 994 s each on 16 vCPUs (AMD EPYC, Intel Xeon)."]}